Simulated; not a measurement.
{"formula": "CeSiBO5", "space_group": "P3_1", "property": "effective masses", "method": {"name": "r²SCAN+U without spin–orbit coupling or phonons, as the bare bands' conductivity masses, averaged over each edge's carriers at 300 K", "program": "The DFT code and BoltzTraP2 26.3.1"}, "notes": ["A carrier's mass is the harmonic mean over directions.", "The distance to the next band is the least at one k-point, among the states within 0.1 eV of the edge.", "A density-of-states mass is that of one band with both spins which would hold as many carriers.", "The moments are held in their order, which a real crystal may have lost at 300 K. Another order, even of nearly the same energy, can halve or double a heavy mass.", "Values are capped at 50 mₑ. A heavier mass is only rough, and the interpolation's noise can make it far too light.", "These masses can depend strongly on the U, and with the same U two codes differed by a quarter in one of our tests. Real carriers in such a crystal may hop as small polarons, which are left out.", "The remaining notes are on the crystal's structure and ground state.", "In our tests on UO₂, CeO₂ and CeF₃, the gap in r²SCAN+U was about 1 to 3 eV too narrow (against the measured gaps in Chen and Kaltsoyannis, J. Phys. Chem. C 126, 11426, 2022; Lukens et al., Chemical Science, 2023; and Itoh et al., Journal of Luminescence, 2009).", "r²SCAN+U can choose the wrong magnetic order, or give one to a crystal that really has none."], "caution": "Some of these results are doubtful; see the notes after them.", "values": {"electron_mass_mₑ": "over 50", "electron_density_of_states_mass_mₑ": 13, "effective_density_of_conduction_states_at_300_K_per_cm3": 1.2e+21, "conduction_bottom_at": "A", "distance_to_the_next_conduction_band_of_its_spin_eV": 0.0, "distance_to_the_conduction_bottom_of_the_other_spin_eV": 0.88, "hole_mass_mₑ": "over 50", "hole_masses_by_direction_mₑ": {"in the ab plane": "over 50", "along c": "over 50"}, "hole_density_of_states_mass_mₑ": 39, "effective_density_of_valence_states_at_300_K_per_cm3": 6.1e+21, "valence_top_at": "L", "distance_to_the_next_valence_band_of_its_spin_eV": 0.0, "distance_to_the_valence_top_of_the_other_spin_eV": 2.23}, "structure": {"cell": {"a": 6.858, "c": 6.698}, "sites": [["Ce", "3a", 0.0006, 0.412, 0], ["Si", "3a", 0.0018, 0.4168, 0.4989], ["B", "3a", -0.0141, 0.8852, 0.0264], ["O", "3a", -0.0057, 0.0535, 0.8912], ["O", "3a", 0.14, 0.3315, 0.3524], ["O", "3a", 0.1484, 0.6035, 0.6631], ["O", "3a", 0.3486, 0.1538, 0.3084], ["O", "3a", 0.5275, 0.3913, 0.6718]], "relaxed_in": "r²SCAN+U (U = 1 eV on Ce)", "starting_structure": "a measured one from the Crystallography Open Database"}, "ground_state": {"method": "r²SCAN+U", "program": "dft", "energy_above_hull_meV_per_atom": 0, "magnetic_order": "ferromagnetic", "kind_of_order_is_decided_in_this_method": false}, "notes_on_the_results": {"notes": ["Electrons, whose edge lies at A: 54 mₑ in all directions. Their density-of-states mass, that of one band with both spins which would hold as many carriers as all their valleys do, is 13.1 mₑ. At the edge's own wavevector, the next band of its spin lies 0.08 eV higher. Among the states within 0.1 eV of the edge, that vertical distance falls to zero. The other spin's edge lies about 0.88 eV higher.", "The valence band comes within 0.02 eV of its top at A too.", "Holes, whose edge lies at L: 1000 mₑ in the ab plane and 250 along c, with a harmonic mean of 510. Their band comes within 0.02 eV of that edge at A, where the gap counts as direct. Their density-of-states mass, that of one band with both spins which would hold as many carriers as all their valleys do, is 38.8 mₑ. At the edge's own wavevector, the next band of its spin lies 0.01 eV lower. Among the states within 0.1 eV of the edge, that vertical distance falls to zero. The other spin's edge lies about 2.23 eV lower.", "The gap of these bands, 1.97 eV, is well under HSE06's, 4.69, so their edges may be other states than the real ones, or have other shapes.", "The conduction band may be cerium's 4f, which r²SCAN misplaces.", "The remaining notes are on the crystal's structure and ground state.", "The magnetic order is undecided, since the lowest states are too close to rank with confidence."], "on_the_method": {"known_error": "We have no test on magnets or on bands as narrow as its electrons' and holes', whose masses depend strongly on the functional and the U, and whose real carriers often hop as small polarons."}}, "run_times": {"this_property": ["r²SCAN+U single point with band energies, 4 runs (24 atoms, 180 k-points, spin-polarised): from 64 s (bands at 36 k-points) to 6.0 min (bands at 320 k-points) on 16 vCPUs, summing to 11 min.", "BoltzTraP2, band interpolation and Boltzmann transport (24 atoms, 12 bands, 39 irreducible k-points): 6 s on 4 vCPUs (AMD EPYC).", "Together these used 3.0 vCPU-hours."]}}